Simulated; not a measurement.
{"formula": "CoGa2TeO8", "space_group": "Cmmm", "property": "orbital make-up of the electronic states", "method": {"name": "r²SCAN+U (U = 2.3 eV on Co), with Löwdin's projections of the states", "program": "our DFT code", "known_error": "In our tests on eleven compounds of Cr to Ni, VASP's U, which acts on other orbitals than our DFT code's, gave the d states 1 to 9 points more of the valence edge, in one made the lowest empty state another band's, and moved the d states' centre up by up to 0.4 eV and the anion's p down by up to 0.6 in the five where those were compared, while another choice of orbitals often changes a share by 10 to 60% of itself."}, "notes": ["Our DFT code projects the states on free atoms' orbitals, made orthogonal by Löwdin's method, and our own script averages over energy, so counts and shares are approximate.", "A shell's centre is the mean energy of the middle 80% of its filled states, over all its element's atoms, and its marks are the means around their 10% and 90% points. Its count includes its share of the bonds, so a formally empty shell has one too.", "What a shell has below the lowest energy that is counted, as in the 2s bands of N, O and F, is left out, so its count can be short.", "Energies are from the valence-band top, and states are counted down to −12 eV, or −17 for Ga 4s and Te 5s. A shell may have gaps between its marks, so its centre is a mean and needn't be a level. Weight in a distant band can pull a mark far out, and the centre too.", "The U lowers the filled states of the shell that it acts on and raises the empty ones, so these figures depend on its size.", "The shares of the highest filled and the lowest empty state are means over any states that are degenerate with them. Those within 0.3 eV can differ, since a flatter band nearby can outweigh that state.", "The rest of the states lies in shells that aren't named, such as most elements' outer s, or in no orbital, as between the atoms. Most metals' empty p shells aren't projected on, so their neighbours' counts and shares take in part of that weight.", "These states are calculated without spin–orbit coupling, which would split Te 5p.", "The remaining notes are on the crystal's structure and ground state.", "In our tests on oxides, the gap in r²SCAN with a U missed measured ones by 0.5 eV on average, and was about as often too wide as too narrow.", "r²SCAN+U can choose the wrong magnetic order, or give one to a crystal that really has none."], "caution": "The crystal's structure or ground state is in some doubt; see the notes after the results.", "structure": {"cell": {"a": 6.236, "b": 6.533, "c": 5.905}, "sites": [["Co", "2a", 0, 0, 0], ["Ga", "4l", 0, 0.5, 0.2408], ["Te", "2d", 0, 0, 0.5], ["O", "4g", 0.2942, 0, 0], ["O", "4h", 0.3064, 0, 0.5], ["O", "8n", 0, 0.1882, 0.2475]], "relaxed_in": "r²SCAN+U (U = 2.3 eV on Co)", "starting_structure": "a guess, made by putting other elements into a known structure and scaling its cell"}, "values": {"filled_shells": {"Co 3d": {"electrons_per_atom": 6.9, "centre_eV": -3.69, "lower_mark_eV": -5.8, "upper_mark_eV": -1.3}, "Ga 4s": {"electrons_per_atom": 0.5, "centre_eV": -6.33, "lower_mark_eV": -8.3, "upper_mark_eV": -3.2}, "Ga 4p": {"electrons_per_atom": 0.7, "centre_eV": -4.35, "lower_mark_eV": -7.1, "upper_mark_eV": -1.9}, "Te 5s": {"electrons_per_atom": 0.7, "centre_eV": -10.18, "lower_mark_eV": -11.6, "upper_mark_eV": -7.2}, "Te 5p": {"electrons_per_atom": 1.2, "centre_eV": -6.1, "lower_mark_eV": -7.6, "upper_mark_eV": -3.5}, "O 2p": {"electrons_per_atom": 4.9, "centre_eV": -3.07, "lower_mark_eV": -6.5, "upper_mark_eV": -0.8}}, "shares_within_0.3_eV_of_the_valence_band_top_percent": {"O 2p": 95, "Co 3d": 4, "the rest": 1}, "shares_within_0.3_eV_of_the_conduction_band_bottom_percent": {"Co 3d": 65, "O 2p": 33, "Ga 4p": 1, "the rest": 2}, "shares_of_the_highest_filled_state_percent": {"O 2p": 97, "Co 3d": 3}, "shares_of_the_lowest_empty_state_percent": {"Co 3d": 68, "O 2p": 29, "Ga 4p": 1, "the rest": 2}}, "ground_state": {"method": "r²SCAN+U", "program": "our DFT code", "energy_above_hull_meV_per_atom": 73, "magnetic_order": "antiferromagnetic"}, "notes_on_the_results": {"notes": ["The remaining notes are on the crystal's structure and ground state.", "The electrons with a U may settle in several states, and this is the lowest that a search found in this cell."]}, "run_times": {"this_property": ["Our DFT code, r²SCAN+U single point with density of states (24 atoms, 96 k-points, 768-point k-mesh for the density of states, spin-polarised): 63 s on 16 vCPUs (AMD EPYC)."]}}